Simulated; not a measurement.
{"formula": "AgTcO4", "space_group": "I4_1/a", "property": "infrared spectrum", "method": {"name": "r²SCAN, from the harmonic vibrations at Γ and the Born charges", "program": "dft", "known_error": "In our tests of r²SCAN on 200 measured infrared and Raman lines of 41 crystals, half of the frequencies were within 1.6% and nine in ten within 7%, soft ones worst, but no intensity was compared with a measurement."}, "notes": ["By symmetry, the optical modes are 3Ag + 5Bg + 5Eg, seen in Raman spectra alone; 4Au + 4Eu, seen in infrared spectra alone; and 3Bu, seen in neither.", "Only a few kinds of bond are examined in naming a mode's motion, so it may also stretch others.", "The lines are at their harmonic, transverse frequencies. Stability away from Γ wasn't calculated. Intensities are areas, averaged over directions and for a mole of the formula as it's written. A relative one has the largest as 100, and is null where symmetry forbids the line. Brackets give the direction of the field that is absorbed. Only the main shares of the kinetic energy are given.", "The remaining notes are on the crystal's structure and ground state.", "r²SCAN puts Cu's and Ag's filled d levels too high, so such a compound's gap is typically 0.8 to 1.5 eV too narrow, and can close."], "structure": {"origin_choice": 2, "cell": {"a": 5.292, "c": 11.596}, "sites": [["Ag", "4a", 0, 0.25, 0.125], ["Tc", "4b", 0, 0.25, 0.625], ["O", "16f", 0.1358, 0.0168, 0.7085]], "relaxed_in": "r²SCAN", "starting_structure": "a measured one from the Crystallography Open Database"}, "values": {"infrared_active_lines": 8, "strongest_line_cm-1": 861, "its_intensity_km_per_mol": 1659, "total_intensity_km_per_mol": 2765, "highest_polar_longitudinal_frequency_cm-1": 918, "lines": [{"frequency_cm-1": 69, "symmetry": "Eg", "relative_intensity": null, "raman_active": true, "kinetic_energy": "Ag 96%"}, {"frequency_cm-1": 72, "symmetry": "Bg", "relative_intensity": null, "raman_active": true, "kinetic_energy": "Ag 76%, Tc 18%"}, {"frequency_cm-1": 86, "symmetry": "Eu (⊥ c)", "relative_intensity": 5, "raman_active": false, "kinetic_energy": "Ag 52%, O 29%, Tc 19%"}, {"frequency_cm-1": 95, "symmetry": "Au (∥ c)", "relative_intensity": 2, "raman_active": false, "kinetic_energy": "Ag 60%, Tc 25%"}, {"frequency_cm-1": 110, "symmetry": "Eu (⊥ c)", "relative_intensity": 0, "raman_active": false, "kinetic_energy": "O 87%", "motion": "turns TcO₄ groups"}, {"frequency_cm-1": 114, "symmetry": "Eg", "relative_intensity": null, "raman_active": true, "kinetic_energy": "Tc 64%, O 32%", "motion": "shifts TcO₄ groups"}, {"frequency_cm-1": 119, "symmetry": "Bg", "relative_intensity": null, "raman_active": true, "kinetic_energy": "Tc 53%, Ag 24%, O 23%", "motion": "shifts TcO₄ groups"}, {"frequency_cm-1": 158, "symmetry": "Ag", "relative_intensity": null, "raman_active": true, "kinetic_energy": "O 100%", "motion": "turns TcO₄ groups"}, {"frequency_cm-1": 196, "symmetry": "Eg", "relative_intensity": null, "raman_active": true, "kinetic_energy": "O 97%", "motion": "turns TcO₄ groups"}, {"frequency_cm-1": 220, "symmetry": "Bu", "relative_intensity": null, "raman_active": false, "kinetic_energy": "O 100%", "motion": "turns TcO₄ groups"}, {"frequency_cm-1": 276, "symmetry": "Au (∥ c)", "relative_intensity": 4, "raman_active": false, "kinetic_energy": "O 83%, Tc 17%", "motion": "bends TcO₄ groups"}, {"frequency_cm-1": 305, "symmetry": "Bg", "relative_intensity": null, "raman_active": true, "kinetic_energy": "O 97%", "motion": "bends TcO₄ groups"}, {"frequency_cm-1": 307, "symmetry": "Eu (⊥ c)", "relative_intensity": 4, "raman_active": false, "kinetic_energy": "O 82%, Tc 18%", "motion": "bends TcO₄ groups"}, {"frequency_cm-1": 315, "symmetry": "Ag", "relative_intensity": null, "raman_active": true, "kinetic_energy": "O 100%", "motion": "bends TcO₄ groups"}, {"frequency_cm-1": 360, "symmetry": "Bu", "relative_intensity": null, "raman_active": false, "kinetic_energy": "O 100%", "motion": "bends TcO₄ groups"}, {"frequency_cm-1": 371, "symmetry": "Bg", "relative_intensity": null, "raman_active": true, "kinetic_energy": "O 94%", "motion": "bends TcO₄ groups"}, {"frequency_cm-1": 381, "symmetry": "Eg", "relative_intensity": null, "raman_active": true, "kinetic_energy": "O 90%", "motion": "bends TcO₄ groups"}, {"frequency_cm-1": 383, "symmetry": "Au (∥ c)", "relative_intensity": 0, "raman_active": false, "kinetic_energy": "O 98%", "motion": "bends TcO₄ groups"}, {"frequency_cm-1": 842, "symmetry": "Au (∥ c)", "relative_intensity": 51, "raman_active": false, "kinetic_energy": "O 81%, Tc 19%", "motion": "stretches Tc–O antisymmetrically"}, {"frequency_cm-1": 853, "symmetry": "Eg", "relative_intensity": null, "raman_active": true, "kinetic_energy": "O 79%, Tc 21%", "motion": "stretches Tc–O antisymmetrically"}, {"frequency_cm-1": 861, "symmetry": "Eu (⊥ c)", "relative_intensity": 100, "raman_active": false, "kinetic_energy": "O 79%, Tc 21%", "motion": "stretches Tc–O antisymmetrically"}, {"frequency_cm-1": 891, "symmetry": "Ag", "relative_intensity": null, "raman_active": true, "kinetic_energy": "O 100%", "motion": "stretches Tc–O symmetrically"}, {"frequency_cm-1": 894, "symmetry": "Bu", "relative_intensity": null, "raman_active": false, "kinetic_energy": "O 100%", "motion": "stretches Tc–O symmetrically"}, {"frequency_cm-1": 896, "symmetry": "Bg", "relative_intensity": null, "raman_active": true, "kinetic_energy": "O 79%, Tc 21%", "motion": "stretches Tc–O antisymmetrically"}]}, "ground_state": {"method": "r²SCAN", "program": "dft", "energy_above_hull_meV_per_atom": 0, "magnetic_order": "none"}, "notes_on_the_results": {"notes": ["The Born charges, as means over directions and each element's atoms, are 1.36 for Ag, 4.14 for Tc and −1.38 for O. A line's dipole needn't follow from the mean Born charges, since their principal values run from −2.87 to −0.54 for O."]}, "run_times": {"this_property": ["r²SCAN DFPT Γ-point phonons, permittivity and Born charges with their ground state (12 atoms, 5×5×5 k-mesh, further k-points of its own for the field's response): 40 s on 16 vCPUs (Intel Xeon)."]}}